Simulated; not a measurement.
{"material": "amorphous Hf₈₃Lu₁₇ oxynitride with 50% N", "nominal_atomic_percent": {"Hf": 32.78, "Lu": 6.71, "N": 30.25, "O": 30.25}, "how_its_cells_were_made": "The learned potential PET-MAD-S 1.6 cooled 6 melts of about 102 atoms (starting temperature 4300 to 4500 K) at 96 to 290 K/ps, with its pressure corrected to DFT's, to 45% of their starting temperature, and then to 300 K in a few ps. VASP, in r²SCAN+rVV10 without spin, then relaxed each glass's atoms and volume at 0 K. Springs kept the hot anions from pairing. So fast a quench leaves more disorder than a real glass has, and the composition may really crystallise or unmix.", "cell": "Number 3 of 6. One cell's values scatter about the glass's.", "atoms_in_the_cell": {"Hf": 33, "Lu": 6, "N": 30, "O": 30}, "structure": {"method": "A learned potential's quench, last relaxed in r²SCAN+rVV10 by our DFT code.", "cubic_cell_side_angstrom": 10.811, "positions_angstrom": {"Hf": [[4.56, 2.55, 0.91], [9.35, 1.77, 1.58], [6.49, 2.09, 6.78], [7.38, 9.94, 6.78], [10.04, 10.14, 4.69], [6.75, 7.72, 9.47], [2.52, 7.4, 9.0], [0.04, 3.55, 10.63], [2.0, 10.68, 3.4], [4.29, 10.36, 0.81], [9.57, 1.9, 8.15], [5.64, 4.56, 8.95], [4.43, 10.01, 8.57], [1.46, 9.84, 7.53], [2.22, 7.84, 2.11], [0.66, 4.68, 7.49], [6.09, 7.97, 1.67], [7.0, 3.76, 3.57], [4.36, 1.95, 4.02], [3.17, 5.36, 0.32], [9.74, 2.29, 4.87], [4.79, 9.59, 4.57], [2.13, 7.51, 5.3], [10.63, 5.71, 4.08], [9.2, 10.06, 9.78], [7.0, 0.22, 2.55], [7.74, 7.36, 4.27], [3.49, 2.24, 8.57], [9.42, 8.67, 1.87], [3.64, 4.23, 5.99], [8.23, 4.73, 6.84], [7.76, 5.28, 0.82], [4.95, 7.15, 6.94]], "Lu": [[1.34, 0.16, 10.74], [10.34, 6.98, 9.92], [4.43, 5.79, 3.39], [1.72, 3.19, 2.65], [9.95, 7.54, 6.77], [7.09, 1.7, 9.93]], "N": [[3.74, 6.18, 5.57], [8.85, 5.99, 5.31], [7.61, 3.13, 8.17], [3.22, 8.5, 7.16], [6.65, 5.9, 2.71], [3.94, 3.76, 10.01], [8.78, 0.99, 3.49], [5.99, 8.82, 7.76], [9.21, 2.14, 10.31], [4.92, 3.3, 7.31], [0.66, 9.13, 5.84], [5.42, 9.04, 10.49], [0.15, 9.47, 2.98], [0.74, 6.06, 6.0], [3.27, 1.5, 2.37], [3.44, 1.05, 10.39], [1.65, 6.4, 3.41], [5.21, 9.87, 2.62], [4.39, 6.37, 8.93], [10.46, 8.98, 0.1], [7.76, 3.15, 5.37], [7.77, 7.51, 0.52], [2.96, 8.79, 3.88], [0.49, 1.95, 1.21], [8.02, 0.36, 8.32], [6.15, 0.26, 5.55], [7.61, 8.97, 2.9], [4.1, 7.02, 1.61], [8.62, 8.84, 5.57], [6.03, 2.15, 2.85]], "O": [[7.09, 5.73, 9.73], [5.36, 1.05, 8.46], [0.5, 2.9, 8.86], [2.8, 3.21, 4.53], [0.04, 0.09, 8.83], [2.86, 0.49, 7.66], [2.62, 9.41, 9.53], [8.66, 8.34, 8.75], [10.7, 3.76, 3.77], [9.65, 5.7, 8.08], [0.64, 8.06, 8.34], [9.67, 5.18, 0.13], [1.4, 5.61, 9.13], [5.82, 7.83, 5.01], [5.88, 0.89, 0.73], [6.48, 5.76, 7.2], [0.64, 1.09, 4.3], [9.48, 6.88, 2.84], [2.32, 3.54, 7.31], [2.37, 9.89, 1.45], [5.18, 3.99, 4.54], [8.45, 3.63, 2.03], [10.03, 3.41, 6.69], [1.49, 4.46, 0.91], [3.85, 4.24, 1.95], [3.46, 0.34, 4.83], [8.37, 10.77, 0.86], [9.7, 0.82, 6.28], [1.91, 7.13, 0.14], [6.37, 3.63, 0.08]]}}, "density": {"method": "The volume that VASP's r²SCAN+rVV10 gave after the learned potential's quench.", "known_error": "It was 4% from the measured density (root mean square) in 45 oxide glasses and dense films.", "g_per_cm3": 10.3}, "thermal_conductivity": {"method": "Calculated by the harmonic theory of Allen and Feldman, in r²SCAN+rVV10 without spin, by our plane-wave PAW DFT code. That relaxed the cell's atoms again at its volume, to 0.003 eV/Å, and found its force constants by perturbation theory, at 500 eV and Γ. They were interpolated to 4×4×4 wavevectors, with the long-ranged forces of the Born charges. A mode's diffusivity sums its couplings to the others by the heat flux, and we gave that sum's delta function a Gaussian's standard deviation of 1.1 meV, which is four spacings of the lower half of the modes. The modes have Bose–Einstein statistics, and the structure is frozen at every temperature. Anharmonicity, the long free paths of sound waves, any electrons' heat and a film's interfaces are left out.", "known_error": "It usually reads low, and it failed its check on films. For about 55 bulk oxide glasses at room temperature, it gave a median 0.8 of the measured value, and 0.65 to 1.1 for eight in ten. About a quarter of those were measured as diffusivities, which we multiplied by our own heat capacities. For 19 oxide and nitride films the median was 0.8 too, but that range was 0.5 to 1.6, and it predicted the changes between one laboratory's films no better than assuming none. In–Zn and In–Ga–Zn oxides read 0.45 to 0.75, and no oxide of Hf or Zr could be checked. Other temperatures are nearly unchecked, and the cold values can be much lower still, as Si₃N₄'s was at 100 K.", "cautions": ["Some of these results are doubtful; see the notes after them."], "at_300_k_w_per_m_k": 0.843, "along_x_y_and_z_at_300_k_w_per_m_k": [0.839, 0.864, 0.825], "by_temperature_w_per_m_k": {"100 K": 0.435, "150 K": 0.58, "200 K": 0.695, "250 K": 0.78, "300 K": 0.843, "400 K": 0.922, "500 K": 0.966, "600 K": 0.993}, "notes_on_the_results": {"cautions": ["In this cell, some interpolated modes away from Γ are imaginary, and are left out."]}}, "dielectric_response": {"method": "Perturbation theory in r²SCAN+rVV10 by our DFT code, on a shifted 2×2×2 mesh, with the ions' part from the harmonic modes at Γ. One soft mode can dominate that part in a cell.", "known_error": "These weren't themselves checked against measurements. In 356 oxide cells both constants were a median 2% above those of a method in VASP, whose static constant erred by about 25% against measured oxides. That one was 1.6 to 1.8 times too high for five of nine films with much La or Zr, and only 0.4 to 0.6 of the four highest measured constants, those of Nb₂O₅, SrTa₂O₆, LaLuO₃ and a bismuth borate.", "electronic_dielectric_constant": 6.24, "static_dielectric_constant": 30.0, "mean_born_charges_e": {"Hf": 4.88, "Lu": 3.8, "N": -3.4, "O": -2.73}}, "notes_on_the_results": {"remarks": ["2 of the 6 melts showed Bragg peaks at first, and ended amorphous only when cooled again, faster."]}, "run_times": ["r²SCAN+rVV10 relaxation, perturbation theory with a field and Allen–Feldman sums in our DFT code (99 atoms): 1,063 s on 16 vCPUs (AMD EPYC)."]}